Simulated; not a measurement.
{"fragment": "CHCHCHCCH", "formula": "C5H4", "face": "hexagonal MoSi₂(10-11)", "about": "Part of a network of reactions for the thermal atomic layer deposition of MoSi2 on itself. The slab was cut from the crystal at rev-vdW-DF2's lattice (a = 4.612, c = 6.600 Å), and is 6.8 Å thick, with its lowest 45% of atoms held and Si outermost. In rev-vdW-DF2 it had the lowest surface energy, by only 0.7%, of 24 endings of 6 low-index faces that aren't polar, each in its smallest cell, at chemical potentials midway between those of the film's equilibria with its two neighbouring solids. In rev-vdW-DF2's tests of this slab with Cl, CO and an adatom, a finer k-mesh than the energies' moved an energy of adsorption by up to 0.02 eV (1.5%), a wider cell (where the site was the same) by 0.02 eV (1.3%), and more held layers by 0.03 eV (2.0%), where the percentages are of those energies' mean size. The solid MoSi2 of a cycle's reactions is the usual form, against which this one's static energy is +0.028 eV an atom in rev-vdW-DF2. The film is taken to be this form of the crystal, though it may grow in another, or be amorphous.", "method": "Plane-wave PAW DFT. rev-vdW-DF2 made the structures and vibrations, from starts that learned potentials proposed, and r²SCAN+rVV10, optB88-vdW and RPBE are single points on those structures. optB88-vdW is close kin to rev-vdW-DF2, so their agreement shows little, and RPBE has no dispersion, so it binds large fragments too weakly. A star marks what is adsorbed. Each fragment is alone in its cell on a clean face, where a film that grows is crowded and rough. Energies are electronic, with no zero-point energy unless they say so. The slab is Mo18Si42, with its lowest 27 atoms held, in a cell of 1.07 nm² by 22.5 Å, with a dipole correction. Its k-mesh is 2×2 shifted for structures and 3×3 for energies, which are extrapolated from a Gaussian smearing of 0.2 eV. Each energy had a search for lower electronic states. rev-vdW-DF2's also tested for a magnet, and the other methods have spin only where it found one. Free molecules and solids were relaxed in rev-vdW-DF2 too, in cells and meshes of their own, and each method has one cutoff for them and the slab. Atoms count as bonded within 1.22 times the sum of their covalent radii plus 0.1 Å, and hollows of different stacking aren't told apart. Wavenumbers are with the slab held still, so by the reduced mass the stretch of a bond to one of its atoms is too low, by up to about half where that atom is much the lighter.", "search": "The learned potential PET-MAD relaxed 112 starts, which were made by docking it at random sites. It then tried 96 changes to the lowest. Another learned potential relaxed 144 more starts. DFT relaxed 3 of the proposed structures.", "known_errors": ["Against 9 binding energies of H, O and small molecules on Ru, Rh and Ir, derived from measurements, the mean absolute error was 0.33 eV (29% of the mean size) in rev-vdW-DF2, 0.49 (43%) in r²SCAN+rVV10, 0.33 (29%) in optB88-vdW and 0.29 (25%) in RPBE. In rev-vdW-DF2, all of them were too strong. RPBE's error is mostly that of NH₃ and two alkanes, which it binds too weakly or not at all. In rev-vdW-DF2, 7 differences between them of over 0.2 eV (0.61 on average) were 25% off, and 100% had the right sign. So rev-vdW-DF2 missed our pass mark (0.2 eV and 25%, with differences under 50% off and 85% right in sign). Trends between faces are barely tested. No measured case had a halogen, a precursor or a large ligand, or was on Mo or a compound.", "A random 75 early fragments were searched again, about three times as hard and from another seed. In rev-vdW-DF2 that found a state over 0.1 eV lower (3% of a mean formation energy) in 6 of them, by at most 0.8 eV. The larger ones among them had had about 50 to 65 starts on PET-MAD, where later ones have 112."], "first_starts_that_became_something_else_on_PET-MAD": {"cyclo[CH(CCH)CHCH]*": 2, "cyclo[CCHCHCHCH]*": 1, "cyclo[C(CH)CHCHCH]*": 1}, "formation_energy_eV": {"reaction": "5 CH4(g) → CHCHCHCCH* + 8 H2(g)", "rev-vdW-DF2": 5.01, "r²SCAN+rVV10": 5.62, "optB88-vdW": 5.1, "RPBE": 6.85, "range": "1.84 eV, 33% of their mean size (0.61 eV without RPBE)", "signs": "agree"}, "in_rev-vdW-DF2": {"bonded": "C to 1 Mo and 1 Si (×2); C to 1 Mo (×2); C to 2 Si", "bonds_to_the_slab_Å": {"C1–Si(s)": [1.87], "C1–Mo(s)": [2.37], "C3–Si(s)": [1.91], "C3–Mo(s)": [2.42], "C4–Mo(s)": [2.36], "C6–Mo(s)": [2.58], "C8–Si(s)": [1.9, 1.92]}, "own_bonds_Å": {"C1–H2": 1.1, "C1–C3": 1.45, "C3–C4": 1.42, "C4–H5": 1.09, "C4–C6": 1.44, "C6–H7": 1.09, "C6–C8": 1.53, "C8–H9": 1.1}, "bader_charge_e": -2.98, "bader_charges_e": {"C1": -0.88, "H2": 0.04, "C3": -0.76, "C4": -0.12, "H5": 0.05, "C6": -0.15, "H7": 0.05, "C8": -1.26, "H9": 0.05}, "work_function_eV": {"clean": 5.07, "with_it": 4.36}, "d_band_centre_of_the_bonded_atoms_when_clean_eV": -0.19, "largest_move_of_a_slab_atom_Å": 0.42, "wavenumbers_cm-1": "184 260 308 354 427 454 517 555 609 654 698 784 796 838 877 900 1027 1071 1086 1110 1236 1290 1397 2964 3016 3037 3054", "poses_and_their_eV_above_it_on_the_structures_mesh": [["C to 1 Mo and 1 Si (×2); C to 1 Mo (×2); C to 2 Si", 0.0], ["C to 1 Mo and 1 Si (×2); C to 2 Si", 0.03], ["C to 1 Mo and 1 Si; C to 2 Si (×2)", 0.32]], "structure_Å": "C1 0.00 0.00 0.47; H2 0.66 -0.32 1.28; C3 -0.71 1.25 0.59; C4 -0.44 2.46 1.28; H5 0.46 2.64 1.89; C6 -1.51 3.42 1.21; H7 -1.37 4.39 1.69; C8 -2.92 2.83 1.17; H9 -3.30 2.62 2.19; Mo(s) 1.11 0.17 -1.62; Si(s) -1.11 -1.18 -0.48; Mo(s) -0.25 3.01 -1.00; Si(s) -2.54 1.31 0.06; Si(s) -4.09 3.60 -0.12"}, "run_times": ["a search for a fragment's poses with the learned potential PET-MAD (69 atoms): 466 s on 16 vCPUs (AMD EPYC).", "relaxations with a learned potential, and not DFT (69 atoms): 17 s on one shared H100.", "rev-vdW-DF2 relaxation of a slab, 4 runs (60 to 69 atoms): 35 to 82 s each on 16 vCPUs (AMD EPYC, Intel Xeon).", "rev-vdW-DF2 single point on a slab, with a search for lower electronic states, 4 runs (60 to 69 atoms): 17 to 306 s each on 16 vCPUs (AMD EPYC).", "r²SCAN+rVV10 single point on a slab, with a search for lower electronic states, 2 runs (60 to 69 atoms): 61 to 62 s each on 16 vCPUs (AMD EPYC).", "optB88-vdW single point on a slab, with a search for lower electronic states, 2 runs (60 to 69 atoms): 25 to 101 s each on 16 vCPUs (AMD EPYC, Intel Xeon).", "RPBE single point on a slab, with a search for lower electronic states, 2 runs (60 to 69 atoms): 34 to 86 s each on 16 vCPUs (Intel Xeon).", "rev-vdW-DF2 force constants of an adsorbate by finite differences in the DFT code, 2 runs (69 atoms): 168 to 1,102 s each on 16 vCPUs (AMD EPYC, Intel Xeon)."]}